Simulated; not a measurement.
{"material": "NbB₂ on β-Ga₂O₃(100)", "family": "contacts to zinc oxide and gallium oxide", "design": {"semiconductor": "beta-Ga2O3", "face": "(100)", "contact": "NbB2"}, "name": "NbB₂ on β-Ga₂O₃(100)", "semiconductor": "beta-Ga2O3", "semiconductor_face": "(100)", "contact": "NbB2", "contact_structure": "AlB₂ type", "contact_space_group": "P6/mmm", "spin": "none, so any magnetic order is left out", "terminating_element": null, "segregated_element": null, "method": "Periodic cells of alternating semiconductor and contact, each with two interfaces and its own orientation of the contact, which takes the strain. The learned potential PET-MAD chose each cell's endings and arrangement. The DFT code then relaxed all but the semiconductor's middle in r²SCAN (PAW, 480 eV). A barrier joins r²SCAN's Fermi level to the bulk's HSE06 band edges through the electrostatic potential in that middle. It and the interface energy are means of the cell's two interfaces. The interface energy is against the bulk semiconductor and the strained contact, whose strain energy is the learned potential's, at the chemical potentials given, which are in the middle of any range that is left free, and against the pure element for any added atoms. That with no reservoir has each cell at the potentials that favour it least, of those that the two crystals allow. A relaxation has settled once its forces are under 0.12 eV/Å and the next step promises under 0.03 eV, or once they are under 0.35 eV/Å and two steps have gained under 0.03 eV.", "check_against_measurements": {"summary": "This method failed its comparison with measurements on such contacts. Against published electron barriers of 28 contacts on ZnO and β-Ga₂O₃, it was 0.57 eV off (root mean square), and 0.28 eV too low on average. The difference between two contacts was 0.75 eV off, which is worse than the 0.25 eV of predicting none, as it makes barriers vary with the metal far more than measured ones do. Compounds and interface energies are unchecked. That comparison came before the search was made to favour stoichiometric faces, and a rerun of most of its cases was still worse than predicting none. The calculated gaps of ZnO and β-Ga₂O₃ are only 2.50 and 4.19 eV, against a measured 3.35 (as quoted in Allen's thesis, University of Canterbury, 2008) and 4.88 (as quoted by Mock et al., Physical Review B 96, 245205, 2017), so hole barriers are probably too low. So these values are this method's, and aren't known to be a real contact's.", "properties": {}}, "notes": ["every interface is clean and at 0 K; the search lets the outer 3 to 4 Å of each crystal mix, which for a reactive metal can take up most or all of the contact, as that may be only 11 Å thick", "the search is short and can miss the lowest arrangement, and the barriers have no image lowering or band bending", "the k-mesh is shifted to leave out the zone's centre, so states at a band's very edge aren't sampled; a negative barrier means that the Fermi level lies in the band, and its size is rough", "in choosing the cells, any more or less O than a stoichiometric face has was priced at whichever end of the semiconductor's range of chemical potentials favours it least"], "caution": "Some of these results are doubtful; see the notes after them.", "electron_barrier_eV": 0.36, "hole_barrier_eV": 3.83, "hse06_band_gap_eV": 4.19, "interface_energy_J_per_m2": 1.93, "interface_energy_with_no_reservoir_J_per_m2": 2.44, "values_are": "means over the cells", "cells_without_a_result": 0, "barrier_standard_error_eV": 0.16, "barrier_standard_error_is": "from the 0.27 eV by which such a contact's cells usually scatter", "chemical_potentials_against_the_elements_eV": {"Ga": -2.61, "O": -1.74, "Nb": -1.13, "B": -0.57}, "cells": [{"contact_face": "(10-11)", "contact_strains_percent": [5.2, -5.1], "area_angstrom2": 52.9, "formula": "B49Ga51Nb24O78", "electron_barrier_eV": 0.33, "hole_barrier_eV": 3.86, "interface_energy_J_per_m2": 1.79, "rough_electron_barriers_at_the_semiconductors_upper_and_lower_faces_from_the_field_in_its_middle_eV": [0.46, 0.19], "k_mesh": [4, 4, 1], "largest_force_eV_per_angstrom": 0.032, "relaxation_settled": true, "thickest_mixed_layer_angstrom": 1.0, "contact_atoms": 73, "contact_atoms_over_3.6_angstrom_from_the_semiconductors": 47, "structure_from_the_learned_potential": {"lattice_angstrom": [[3.038, 5.808, 0.0], [-6.077, 5.808, 0.0], [-1.792, -1.976, 39.312]], "species": ["B", "B", "B", "B", "Nb", "Nb", "Nb", "Nb", "B", "B", "B", "O", "B", "O", "Ga", "B", "Ga", "Ga", "O", "O", "O", "O", "O", "O", "O", "Ga", "O", "O", "Ga", "Ga", "O", "Ga", "Ga", "Ga", "O", "O", "O", "O", "O", "O", "Ga", "Ga", "Ga", "Ga", "Ga", "Ga", "O", "O", "O", "O", "O", "O", "O", "O", "O", "O", "O", "O", "Ga", "Ga", "Ga", "Ga", "Ga", "Ga", "O", "O", "O", "O", "O", "O", "Ga", "Ga", "Ga", "Ga", "Ga", "Ga", "O", "O", "O", "O", "O", "O", "O", "O", "O", "O", "O", "O", "Ga", "Ga", "Ga", "Ga", "Ga", "Ga", "O", "O", "O", "O", "O", "O", "Ga", "Ga", "Ga", "Ga", "Ga", "Ga", "O", "O", "O", "O", "O", "O", "O", "O", "O", "O", "O", "O", "Ga", "Ga", "Ga", "Ga", "Ga", "Ga", "O", "O", "O", "O", "O", "O", "Ga", "Ga", "Ga", "Ga", "O", "O", "Ga", "O", "Ga", "O", "O", "O", "B", "B", "B", "B", "Nb", "Nb", "Nb", "Nb", "B", "B", "B", "B", "B", "B", "B", "B", "Nb", "Nb", "Nb", "Nb", "B", "B", "B", "B", "B", "B", "B", "B", "Nb", "Nb", "Nb", "Nb", "B", "B", "B", "B", "B", "B", "B", "B", "Nb", "Nb", "Nb", "Nb", "B", "B", "B", "B", "B", "B", "B", "B", "Nb", "Nb", "Nb", "Nb", "B", "B", "B", "B"], "cartesian_positions_angstrom": [[0.072, 2.352, -15.819], [-0.661, 5.305, -15.784], [-1.429, 8.218, -15.685], [-5.172, 5.318, -15.647], [-2.086, 3.185, -15.574], [-2.815, 6.11, -15.488], [1.734, 6.198, -15.437], [-3.557, 9.107, -15.373], [-5.077, 6.964, -15.044], [-1.227, 9.824, -15.039], [-0.58, 6.854, -15.043], [1.548, 4.621, -14.0], [-3.296, 4.241, -13.57], [-3.035, 5.548, -13.202], [-4.692, 7.505, -13.074], [0.542, 4.521, -13.061], [1.228, 7.242, -13.037], [-1.628, 6.928, -13.003], [-2.994, 8.35, -12.955], [-2.948, 3.125, -12.821], [0.114, 3.241, -12.739], [0.015, 5.678, -12.522], [-4.696, 7.352, -11.165], [-1.516, 1.641, -11.127], [-1.505, 7.383, -11.114], [-2.993, 8.834, -10.935], [-1.526, 10.059, -10.943], [1.593, 4.217, -10.864], [-3.036, 3.113, -10.783], [-0.016, 3.076, -10.767], [-1.527, 4.243, -10.746], [1.53, 5.87, -10.04], [-4.579, 5.85, -10.028], [-1.506, 5.886, -9.956], [-3.069, 5.929, -9.012], [-0.006, 0.118, -9.006], [0.037, 5.925, -8.999], [-3.026, 8.652, -8.979], [-0.016, 8.653, -8.906], [0.008, 2.85, -8.895], [-4.525, 8.728, -7.88], [-1.543, 8.727, -7.865], [-1.524, 2.921, -7.853], [-3.039, 11.568, -7.044], [-3.049, 5.759, -7.043], [0.011, 5.75, -7.04], [-1.522, 4.559, -7.056], [-4.566, 4.545, -7.04], [1.532, 4.538, -7.035], [-4.549, 7.157, -6.889], [-1.526, 7.15, -6.893], [1.519, 7.153, -6.882], [-3.038, 5.954, -5.069], [0.002, 0.149, -5.069], [-0.001, 5.954, -5.071], [-3.038, 8.578, -4.931], [0.0, 2.77, -4.931], [0.0, 8.578, -4.931], [-1.519, 7.369, -4.864], [-4.557, 7.369, -4.864], [-1.519, 1.561, -4.864], [-3.038, 4.38, -4.054], [-3.038, 10.188, -4.054], [0.0, 4.38, -4.054], [-1.519, 4.423, -3.02], [-4.557, 4.423, -3.02], [1.519, 4.423, -3.02], [-1.519, 7.234, -2.931], [-4.557, 7.234, -2.931], [1.519, 7.234, -2.931], [0.0, 7.276, -1.897], [-3.038, 7.276, -1.897], [0.0, 1.469, -1.897], [-1.519, 4.288, -1.087], [-1.519, 10.096, -1.087], [1.519, 4.288, -1.087], [0.0, 3.079, -1.02], [-3.038, 3.079, -1.02], [-3.038, 8.886, -1.02], [0.0, 5.69, -0.913], [-3.038, 5.69, -0.913], [-3.038, 11.498, -0.913], [-1.519, 4.504, 0.913], [-4.557, 4.504, 0.913], [1.519, 4.504, 0.913], [-1.519, 7.116, 1.02], [-4.557, 7.116, 1.02], [1.519, 7.116, 1.02], [0.0, 5.907, 1.087], [-3.038, 5.907, 1.087], [0.0, 0.099, 1.087], [-1.519, 2.918, 1.897], [-1.519, 8.726, 1.897], [1.519, 2.918, 1.897], [0.0, 2.961, 2.931], [-3.038, 2.961, 2.931], [-3.038, 8.769, 2.931], [0.0, 5.772, 3.02], [-3.038, 5.772, 3.02], [-3.038, 11.58, 3.02], [1.519, 5.814, 4.054], [-1.519, 5.814, 4.054], [-4.557, 5.814, 4.054], [0.0, 2.826, 4.864], [0.0, 8.634, 4.864], [-3.038, 8.634, 4.864], [-4.557, 7.424, 4.931], [-1.519, 1.616, 4.931], [-1.519, 7.424, 4.931], [1.512, 4.23, 5.068], [-1.513, 4.235, 5.066], [-1.518, 10.044, 5.072], [-3.045, 8.87, 6.885], [-2.998, 3.034, 6.904], [-0.028, 3.041, 6.916], [-3.025, 5.636, 6.986], [0.015, 5.649, 7.013], [-3.077, 11.474, 7.019], [-4.566, 4.466, 7.022], [1.507, 4.433, 7.045], [-1.511, 4.438, 7.053], [-3.036, 7.265, 7.796], [0.068, 7.263, 7.86], [-0.061, 1.463, 7.888], [-1.489, 7.239, 8.814], [-4.572, 7.319, 8.821], [-1.517, 10.131, 8.941], [1.486, 4.412, 9.031], [-1.505, 4.251, 9.072], [1.51, 7.3, 9.087], [-3.023, 10.199, 9.983], [-3.078, 4.302, 10.021], [0.006, 4.358, 10.103], [-1.587, 7.23, 10.678], [-3.022, 8.532, 10.755], [-3.051, 5.969, 10.802], [-4.482, 7.296, 10.713], [-5.934, 5.972, 10.983], [1.58, 7.24, 11.049], [-0.316, 8.618, 11.125], [-0.096, 5.924, 11.144], [0.207, 2.821, 11.157], [-3.27, 7.801, 13.139], [-1.676, 1.961, 13.142], [-2.486, 4.9, 13.179], [2.049, 4.876, 13.202], [-0.09, 5.682, 13.421], [-0.788, 8.656, 13.412], [0.677, 2.821, 13.434], [-4.669, 5.698, 13.483], [-2.284, 6.543, 13.607], [-1.524, 3.625, 13.607], [-3.039, 9.428, 13.634], [2.266, 6.494, 13.733], [-1.19, 6.924, 15.113], [-1.952, 9.81, 15.134], [-0.436, 4.012, 15.14], [0.33, 1.108, 15.159], [-1.874, 1.919, 15.494], [-3.394, 7.725, 15.526], [-2.627, 4.822, 15.531], [1.915, 4.811, 15.542], [-1.032, 8.542, 15.843], [-0.282, 5.642, 15.848], [0.484, 2.737, 15.853], [-4.827, 5.637, 15.854], [1.546, 3.114, 17.27], [-3.765, 6.022, 17.263], [-3.005, 3.117, 17.257], [0.788, 6.026, 17.258], [-1.41, 6.846, 17.6], [-0.647, 3.939, 17.608], [0.106, 1.034, 17.608], [-2.167, 9.745, 17.604], [-3.631, 7.645, 17.973], [-2.869, 4.742, 17.974], [0.929, 7.647, 17.974], [1.686, 4.741, 17.977], [-2.59, 8.021, 19.355], [-1.831, 5.114, 19.364], [-1.075, 2.208, 19.38], [-3.35, 10.926, 19.363], [0.514, 5.925, 19.709], [1.271, 3.016, 19.728], [-4.052, 5.929, 19.724], [-0.245, 8.836, 19.712], [-1.699, 6.74, 20.06], [-0.938, 3.829, 20.078], [-0.175, 0.934, 20.086], [-2.456, 9.64, 20.06], [-0.639, 7.125, 21.432], [0.113, 4.202, 21.466], [-5.206, 7.12, 21.504], [-4.438, 4.224, 21.442], [-3.601, 10.828, 21.83], [-2.854, 7.929, 21.82], [-2.111, 5.017, 21.832], [-1.342, 2.108, 21.874], [0.282, 5.847, 22.111], [1.04, 2.94, 22.21], [-4.292, 5.847, 22.19], [-0.488, 8.755, 22.155]]}, "structure_relaxed_in_r2scan": {"lattice_angstrom": [[3.038, 5.808, 0.0], [-6.077, 5.808, 0.0], [-1.68, -2.031, 39.331]], "species": ["B", "B", "B", "B", "Nb", "Nb", "Nb", "Nb", "B", "B", "B", "O", "B", "O", "Ga", "B", "Ga", "Ga", "O", "O", "O", "O", "O", "O", "O", "Ga", "O", "O", "Ga", "Ga", "O", "Ga", "Ga", "Ga", "O", "O", "O", "O", "O", "O", "Ga", "Ga", "Ga", "Ga", "Ga", "Ga", "O", "O", "O", "O", "O", "O", "O", "O", "O", "O", "O", "O", "Ga", "Ga", "Ga", "Ga", "Ga", "Ga", "O", "O", "O", "O", "O", "O", "Ga", "Ga", "Ga", "Ga", "Ga", "Ga", "O", "O", "O", "O", "O", "O", "O", "O", "O", "O", "O", "O", "Ga", "Ga", "Ga", "Ga", "Ga", "Ga", "O", "O", "O", "O", "O", "O", "Ga", "Ga", "Ga", "Ga", "Ga", "Ga", "O", "O", "O", "O", "O", "O", "O", "O", "O", "O", "O", "O", "Ga", "Ga", "Ga", "Ga", "Ga", "Ga", "O", "O", "O", "O", "O", "O", "Ga", "Ga", "Ga", "Ga", "O", "O", "Ga", "O", "Ga", "O", "O", "O", "B", "B", "B", "B", "Nb", "Nb", "Nb", "Nb", "B", "B", "B", "B", "B", "B", "B", "B", "Nb", "Nb", "Nb", "Nb", "B", "B", "B", "B", "B", "B", "B", "B", "Nb", "Nb", "Nb", "Nb", "B", "B", "B", "B", "B", "B", "B", "B", "Nb", "Nb", "Nb", "Nb", "B", "B", "B", "B", "B", "B", "B", "B", "Nb", "Nb", "Nb", "Nb", "B", "B", "B", "B"], "cartesian_positions_angstrom": [[0.027, 2.348, -15.812], [-0.698, 5.303, -15.756], [-1.478, 8.216, -15.692], [-5.225, 5.325, -15.615], [-2.147, 3.184, -15.566], [-2.867, 6.133, -15.522], [1.712, 6.2, -15.445], [-3.592, 9.114, -15.376], [-5.111, 6.97, -15.045], [-1.27, 9.837, -15.021], [-0.624, 6.858, -15.004], [1.511, 4.587, -14.018], [-3.366, 4.269, -13.547], [-3.073, 5.574, -13.185], [-4.72, 7.47, -13.061], [0.53, 4.511, -13.059], [1.283, 7.223, -13.029], [-1.624, 6.93, -13.004], [-3.03, 8.33, -12.882], [-2.951, 3.147, -12.82], [0.119, 3.237, -12.696], [0.053, 5.666, -12.479], [-4.709, 7.348, -11.102], [-1.523, 1.653, -11.069], [-1.484, 7.391, -11.069], [-2.996, 8.825, -10.952], [-1.525, 10.047, -10.891], [1.601, 4.204, -10.785], [-3.029, 3.098, -10.801], [-0.01, 3.071, -10.755], [-1.528, 4.235, -10.691], [1.522, 5.874, -10.03], [-4.584, 5.844, -10.003], [-1.504, 5.889, -9.951], [-3.064, 5.919, -8.98], [-0.013, 0.11, -8.968], [0.032, 5.917, -8.963], [-3.019, 8.645, -8.948], [-0.012, 8.665, -8.884], [0.01, 2.857, -8.86], [-4.518, 8.732, -7.878], [-1.536, 8.729, -7.864], [-1.525, 2.926, -7.85], [-3.037, 11.563, -7.04], [-3.045, 5.755, -7.04], [0.013, 5.744, -7.034], [-1.521, 4.55, -7.003], [-4.562, 4.538, -6.996], [1.534, 4.53, -6.988], [-4.548, 7.155, -6.864], [-1.522, 7.15, -6.864], [1.519, 7.153, -6.856], [-3.038, 5.962, -5.041], [0.003, 0.157, -5.042], [0.001, 5.962, -5.043], [-3.038, 8.578, -4.931], [0.0, 2.77, -4.931], [0.0, 8.578, -4.931], [-1.519, 7.369, -4.864], [-4.557, 7.369, -4.864], [-1.519, 1.561, -4.864], [-3.038, 4.38, -4.054], [-3.038, 10.188, -4.054], [0.0, 4.38, -4.054], [-1.519, 4.423, -3.02], [-4.557, 4.423, -3.02], [1.519, 4.423, -3.02], [-1.519, 7.234, -2.931], [-4.557, 7.234, -2.931], [1.519, 7.234, -2.931], [0.0, 7.276, -1.897], [-3.038, 7.276, -1.897], [0.0, 1.469, -1.897], [-1.519, 4.288, -1.087], [-1.519, 10.096, -1.087], [1.519, 4.288, -1.087], [0.0, 3.079, -1.02], [-3.038, 3.079, -1.02], [-3.038, 8.886, -1.02], [0.0, 5.69, -0.913], [-3.038, 5.69, -0.913], [-3.038, 11.498, -0.913], [-1.519, 4.504, 0.913], [-4.557, 4.504, 0.913], [1.519, 4.504, 0.913], [-1.519, 7.116, 1.02], [-4.557, 7.116, 1.02], [1.519, 7.116, 1.02], [0.0, 5.907, 1.087], [-3.038, 5.907, 1.087], [0.0, 0.099, 1.087], [-1.519, 2.918, 1.897], [-1.519, 8.726, 1.897], [1.519, 2.918, 1.897], [0.0, 2.961, 2.931], [-3.038, 2.961, 2.931], [-3.038, 8.769, 2.931], [0.0, 5.772, 3.02], [-3.038, 5.772, 3.02], [-3.038, 11.58, 3.02], [1.519, 5.814, 4.054], [-1.519, 5.814, 4.054], [-4.557, 5.814, 4.054], [0.0, 2.826, 4.864], [0.0, 8.634, 4.864], [-3.038, 8.634, 4.864], [-4.557, 7.424, 4.931], [-1.519, 1.616, 4.931], [-1.519, 7.424, 4.931], [1.512, 4.222, 5.034], [-1.515, 4.227, 5.032], [-1.52, 10.036, 5.037], [-3.047, 8.867, 6.852], [-3.006, 3.037, 6.866], [-0.026, 3.04, 6.877], [-3.029, 5.639, 6.931], [0.012, 5.652, 6.956], [-3.075, 11.478, 6.962], [-4.568, 4.467, 7.016], [1.507, 4.437, 7.045], [-1.512, 4.441, 7.056], [-3.04, 7.258, 7.782], [0.06, 7.258, 7.84], [-0.065, 1.456, 7.874], [-1.496, 7.236, 8.774], [-4.572, 7.32, 8.782], [-1.522, 10.148, 8.914], [1.486, 4.411, 8.997], [-1.505, 4.276, 9.032], [1.502, 7.308, 9.018], [-3.028, 10.206, 9.978], [-3.079, 4.313, 10.004], [0.007, 4.364, 10.089], [-1.58, 7.236, 10.653], [-3.022, 8.529, 10.714], [-3.051, 5.986, 10.762], [-4.497, 7.298, 10.684], [-5.959, 5.995, 10.923], [1.548, 7.277, 11.043], [-0.261, 8.592, 11.043], [-0.102, 5.934, 11.112], [0.185, 2.807, 11.098], [-3.293, 7.785, 13.185], [-1.69, 1.967, 13.152], [-2.513, 4.89, 13.23], [2.027, 4.873, 13.251], [-0.13, 5.664, 13.488], [-0.831, 8.629, 13.5], [0.634, 2.782, 13.491], [-4.685, 5.681, 13.541], [-2.296, 6.534, 13.622], [-1.534, 3.621, 13.647], [-3.055, 9.424, 13.618], [2.254, 6.493, 13.737], [-1.211, 6.904, 15.16], [-1.982, 9.787, 15.18], [-0.465, 3.99, 15.175], [0.292, 1.081, 15.209], [-1.892, 1.922, 15.512], [-3.404, 7.726, 15.56], [-2.644, 4.828, 15.583], [1.889, 4.802, 15.588], [-1.06, 8.526, 15.89], [-0.295, 5.628, 15.882], [0.466, 2.72, 15.882], [-4.851, 5.614, 15.896], [1.53, 3.072, 17.302], [-3.782, 5.982, 17.305], [-3.016, 3.08, 17.294], [0.778, 5.992, 17.283], [-1.397, 6.811, 17.66], [-0.647, 3.905, 17.658], [0.11, 0.996, 17.665], [-2.191, 9.698, 17.664], [-3.629, 7.614, 17.999], [-2.868, 4.718, 18.005], [0.934, 7.618, 17.997], [1.683, 4.717, 17.998], [-2.563, 7.974, 19.388], [-1.804, 5.076, 19.4], [-1.049, 2.166, 19.406], [-3.323, 10.881, 19.392], [0.558, 5.897, 19.722], [1.326, 2.99, 19.737], [-4.023, 5.884, 19.754], [-0.2, 8.801, 19.729], [-1.659, 6.707, 20.096], [-0.892, 3.803, 20.107], [-0.132, 0.904, 20.116], [-2.417, 9.601, 20.095], [-0.567, 7.081, 21.463], [0.172, 4.156, 21.488], [-5.139, 7.078, 21.517], [-4.362, 4.176, 21.462], [-3.544, 10.761, 21.843], [-2.793, 7.848, 21.877], [-2.034, 4.955, 21.862], [-1.26, 2.059, 21.904], [0.353, 5.806, 22.138], [1.114, 2.906, 22.232], [-4.216, 5.801, 22.19], [-0.419, 8.7, 22.19]]}}, {"contact_face": "(10-11)", "contact_strains_percent": [5.2, -5.1], "area_angstrom2": 52.9, "formula": "B48Ga48Nb24O74", "electron_barrier_eV": 0.57, "hole_barrier_eV": 3.61, "interface_energy_J_per_m2": 1.74, "k_mesh": [4, 4, 1], "largest_force_eV_per_angstrom": 0.043, "relaxation_settled": true, "thickest_mixed_layer_angstrom": 0.0, "contact_atoms": 72, "contact_atoms_over_3.6_angstrom_from_the_semiconductors": 44, "structure_from_the_learned_potential": {"lattice_angstrom": [[3.038, 5.808, 0.0], [-6.077, 5.808, 0.0], [-1.272, -2.511, 37.469]], "species": ["B", "B", "B", "B", "Nb", "Nb", "Nb", "Nb", "B", "B", "B", "B", "B", "B", "B", "B", "Nb", "Nb", "Nb", "Nb", "B", "B", "B", "B", "O", "O", "O", "O", "Ga", "Ga", "O", "O", "O", "Ga", "Ga", "Ga", "Ga", "O", "O", "O", "O", "O", "O", "Ga", "Ga", "Ga", "Ga", "Ga", "Ga", "O", "O", "O", "O", "O", "O", "O", "O", "O", "O", "O", "O", "Ga", "Ga", "Ga", "Ga", "Ga", "Ga", "O", "O", "O", "O", "O", "O", "Ga", "Ga", "Ga", "Ga", "Ga", "Ga", "O", "O", "O", "O", "O", "O", "O", "O", "O", "O", "O", "O", "Ga", "Ga", "Ga", "Ga", "Ga", "Ga", "O", "O", "O", "O", "O", "O", "Ga", "Ga", "Ga", "Ga", "Ga", "Ga", "O", "O", "O", "O", "O", "O", "O", "O", "O", "O", "O", "O", "Ga", "Ga", "Ga", "Ga", "Ga", "Ga", "O", "O", "O", "O", "O", "O", "Ga", "Ga", "Ga", "Ga", "O", "O", "O", "Ga", "Ga", "O", "O", "O", "O", "B", "B", "B", "B", "Nb", "Nb", "Nb", "Nb", "B", "B", "B", "B", "B", "B", "B", "B", "Nb", "Nb", "Nb", "Nb", "B", "B", "B", "B", "B", "B", "B", "B", "Nb", "Nb", "Nb", "Nb", "B", "B", "B", "B", "B", "B", "B", "B", "Nb", "Nb", "Nb", "Nb", "B", "B", "B", "B"], "cartesian_positions_angstrom": [[0.436, 1.253, -15.926], [-1.847, 9.975, -15.919], [-0.335, 4.154, -15.912], [-1.092, 7.074, -15.901], [-3.439, 6.252, -15.603], [-4.218, 9.143, -15.614], [1.101, 6.239, -15.591], [-2.691, 3.336, -15.572], [-2.013, 8.364, -15.214], [-0.486, 2.502, -15.221], [-1.247, 5.44, -15.206], [-5.785, 5.447, -15.197], [2.282, 5.066, -13.792], [-1.517, 2.168, -13.771], [-2.363, 5.026, -13.728], [-3.088, 7.967, -13.711], [-0.158, 4.223, -13.548], [-5.353, 7.189, -13.491], [-1.616, 10.05, -13.469], [-0.963, 7.112, -13.468], [-3.283, 6.314, -13.275], [-4.032, 9.268, -13.261], [-2.539, 3.371, -13.223], [1.369, 6.341, -13.172], [0.325, 5.926, -12.282], [-1.603, 10.066, -11.164], [-1.541, 7.468, -11.147], [-4.699, 7.398, -11.122], [-2.944, 2.972, -10.919], [-3.077, 8.728, -10.823], [-1.396, 4.251, -10.951], [-1.445, 1.714, -10.776], [1.526, 4.14, -10.733], [0.012, 2.933, -10.593], [-4.585, 5.822, -10.1], [-1.501, 5.89, -10.081], [1.505, 5.85, -9.991], [-3.056, 5.867, -9.099], [0.031, 0.023, -9.004], [-0.032, 5.92, -8.993], [-3.062, 2.973, -8.975], [-3.015, 8.639, -8.916], [0.02, 2.893, -8.74], [-1.499, 8.74, -7.864], [-1.574, 2.934, -7.837], [-4.498, 8.749, -7.789], [-3.042, 5.762, -7.06], [-6.061, 5.766, -7.043], [-0.009, 5.748, -7.04], [-4.548, 4.542, -7.008], [-1.546, 4.558, -7.007], [1.543, 4.568, -6.99], [-1.52, 7.159, -6.902], [1.495, 7.153, -6.894], [-4.526, 7.14, -6.883], [-3.033, 5.962, -5.064], [0.003, 0.158, -5.066], [-0.005, 5.958, -5.067], [-3.038, 8.578, -4.931], [0.0, 2.77, -4.931], [0.0, 8.578, -4.931], [-1.519, 7.369, -4.864], [-4.557, 7.369, -4.864], [-1.519, 1.561, -4.864], [-3.038, 4.38, -4.054], [-3.038, 10.188, -4.054], [0.0, 4.38, -4.054], [-1.519, 4.423, -3.02], [-4.557, 4.423, -3.02], [1.519, 4.423, -3.02], [-1.519, 7.234, -2.931], [-4.557, 7.234, -2.931], [1.519, 7.234, -2.931], [0.0, 7.276, -1.897], [-3.038, 7.276, -1.897], [0.0, 1.469, -1.897], [-1.519, 4.288, -1.087], [-1.519, 10.096, -1.087], [1.519, 4.288, -1.087], [0.0, 3.079, -1.02], [-3.038, 3.079, -1.02], [-3.038, 8.886, -1.02], [0.0, 5.69, -0.913], [-3.038, 5.69, -0.913], [-3.038, 11.498, -0.913], [-1.519, 4.504, 0.913], [-4.557, 4.504, 0.913], [1.519, 4.504, 0.913], [-1.519, 7.116, 1.02], [-4.557, 7.116, 1.02], [1.519, 7.116, 1.02], [0.0, 5.907, 1.087], [-3.038, 5.907, 1.087], [0.0, 0.099, 1.087], [-1.519, 2.918, 1.897], [-1.519, 8.726, 1.897], [1.519, 2.918, 1.897], [0.0, 2.961, 2.931], [-3.038, 2.961, 2.931], [-3.038, 8.769, 2.931], [0.0, 5.772, 3.02], [-3.038, 5.772, 3.02], [-3.038, 11.58, 3.02], [1.519, 5.814, 4.054], [-1.519, 5.814, 4.054], [-4.557, 5.814, 4.054], [0.0, 2.826, 4.864], [0.0, 8.634, 4.864], [-3.038, 8.634, 4.864], [-4.557, 7.424, 4.931], [-1.519, 1.616, 4.931], [-1.519, 7.424, 4.931], [1.525, 4.237, 5.068], [-1.522, 4.229, 5.068], [-1.524, 10.04, 5.065], [-3.069, 3.054, 6.884], [0.024, 3.041, 6.895], [-3.036, 8.842, 6.903], [-0.024, 5.626, 6.995], [-3.012, 11.443, 7.011], [-3.048, 5.651, 7.011], [1.527, 4.446, 7.04], [-1.536, 4.429, 7.044], [-4.555, 4.432, 7.06], [-0.06, 7.254, 7.791], [0.055, 1.453, 7.837], [-3.058, 7.262, 7.865], [-1.54, 1.491, 8.739], [-1.543, 7.361, 8.918], [-4.534, 7.219, 8.974], [1.551, 4.271, 8.994], [-1.548, 4.361, 9.007], [-1.499, 10.132, 9.099], [0.017, 4.346, 9.996], [-3.054, 10.114, 10.08], [-3.009, 4.373, 10.102], [1.506, 7.262, 10.592], [-0.007, 6.058, 10.731], [-0.075, 2.669, 10.772], [2.918, 5.944, 10.95], [-1.485, 7.276, 10.826], [-4.656, 7.225, 10.915], [-2.894, 2.798, 11.126], [-3.02, 8.534, 11.144], [-2.958, 5.936, 11.164], [1.183, 4.272, 12.274], [0.139, 3.859, 13.168], [-5.068, 6.827, 13.222], [-0.542, 6.739, 13.257], [-1.29, 9.691, 13.271], [-2.954, 5.958, 13.463], [-2.256, 3.011, 13.484], [-3.61, 8.895, 13.467], [1.666, 5.976, 13.546], [-5.248, 5.172, 13.724], [-1.483, 8.041, 13.712], [-0.016, 2.222, 13.764], [-0.775, 5.134, 13.79], [-1.825, 4.751, 15.196], [-3.324, 10.568, 15.207], [-1.048, 1.89, 15.219], [-2.561, 7.642, 15.214], [-4.924, 6.861, 15.569], [0.4, 3.959, 15.587], [-0.36, 6.863, 15.61], [-1.138, 9.752, 15.6], [-3.482, 8.931, 15.899], [1.836, 6.045, 15.909], [-2.727, 6.031, 15.916], [-1.972, 3.138, 15.923], [-3.787, 5.655, 17.326], [1.532, 2.75, 17.324], [0.772, 5.657, 17.329], [0.014, 8.563, 17.34], [-0.826, 1.933, 17.675], [-1.584, 4.839, 17.674], [-2.346, 7.739, 17.671], [-3.111, 10.639, 17.665], [-4.682, 6.934, 18.036], [0.635, 4.03, 18.036], [-0.124, 6.937, 18.049], [-3.922, 4.034, 18.047], [0.354, 0.75, 19.418], [-0.405, 3.656, 19.431], [-1.165, 6.56, 19.431], [-1.924, 9.461, 19.421], [0.301, 8.664, 19.799], [-3.501, 5.757, 19.793], [-4.263, 8.656, 19.79], [1.056, 5.754, 19.79], [-0.542, 2.029, 20.138], [-1.302, 4.937, 20.144], [-2.059, 7.84, 20.141], [-2.821, 10.74, 20.128]]}, "structure_relaxed_in_r2scan": {"lattice_angstrom": [[3.038, 5.808, 0.0], [-6.077, 5.808, 0.0], [-1.346, -2.457, 37.498]], "species": ["B", "B", "B", "B", "Nb", "Nb", "Nb", "Nb", "B", "B", "B", "B", "B", "B", "B", "B", "Nb", "Nb", "Nb", "Nb", "B", "B", "B", "B", "O", "O", "O", "O", "Ga", "Ga", "O", "O", "O", "Ga", "Ga", "Ga", "Ga", "O", "O", "O", "O", "O", "O", "Ga", "Ga", "Ga", "Ga", "Ga", "Ga", "O", "O", "O", "O", "O", "O", "O", "O", "O", "O", "O", "O", "Ga", "Ga", "Ga", "Ga", "Ga", "Ga", "O", "O", "O", "O", "O", "O", "Ga", "Ga", "Ga", "Ga", "Ga", "Ga", "O", "O", "O", "O", "O", "O", "O", "O", "O", "O", "O", "O", "Ga", "Ga", "Ga", "Ga", "Ga", "Ga", "O", "O", "O", "O", "O", "O", "Ga", "Ga", "Ga", "Ga", "Ga", "Ga", "O", "O", "O", "O", "O", "O", "O", "O", "O", "O", "O", "O", "Ga", "Ga", "Ga", "Ga", "Ga", "Ga", "O", "O", "O", "O", "O", "O", "Ga", "Ga", "Ga", "Ga", "O", "O", "O", "Ga", "Ga", "O", "O", "O", "O", "B", "B", "B", "B", "Nb", "Nb", "Nb", "Nb", "B", "B", "B", "B", "B", "B", "B", "B", "Nb", "Nb", "Nb", "Nb", "B", "B", "B", "B", "B", "B", "B", "B", "Nb", "Nb", "Nb", "Nb", "B", "B", "B", "B", "B", "B", "B", "B", "Nb", "Nb", "Nb", "Nb", "B", "B", "B", "B"], "cartesian_positions_angstrom": [[0.438, 1.247, -15.944], [-1.86, 9.952, -15.949], [-0.341, 4.14, -15.937], [-1.094, 7.049, -15.919], [-3.451, 6.241, -15.631], [-4.213, 9.164, -15.608], [1.11, 6.247, -15.604], [-2.715, 3.321, -15.594], [-2.032, 8.332, -15.253], [-0.501, 2.495, -15.249], [-1.28, 5.405, -15.24], [-5.793, 5.432, -15.223], [2.274, 5.066, -13.797], [-1.522, 2.171, -13.781], [-2.367, 5.017, -13.719], [-3.087, 7.959, -13.708], [-0.162, 4.256, -13.588], [-5.392, 7.183, -13.524], [-1.657, 10.01, -13.55], [-0.988, 7.078, -13.488], [-3.304, 6.307, -13.315], [-4.035, 9.265, -13.259], [-2.545, 3.372, -13.224], [1.39, 6.349, -13.158], [0.319, 5.941, -12.3], [-1.595, 10.047, -11.118], [-1.552, 7.467, -11.112], [-4.689, 7.411, -11.067], [-2.948, 2.977, -10.933], [-3.079, 8.729, -10.803], [-1.397, 4.245, -10.891], [-1.445, 1.723, -10.732], [1.525, 4.146, -10.678], [0.015, 2.942, -10.567], [-4.588, 5.814, -10.09], [-1.504, 5.893, -10.067], [1.504, 5.857, -9.98], [-3.057, 5.867, -9.066], [0.029, 0.024, -8.974], [-0.032, 5.918, -8.962], [-3.063, 2.973, -8.943], [-3.018, 8.645, -8.877], [0.019, 2.894, -8.707], [-1.498, 8.745, -7.855], [-1.578, 2.936, -7.834], [-4.5, 8.754, -7.777], [-3.042, 5.761, -7.068], [-6.063, 5.764, -7.043], [-0.011, 5.746, -7.036], [-4.55, 4.543, -6.97], [-1.547, 4.555, -6.972], [1.539, 4.566, -6.946], [-1.521, 7.159, -6.873], [1.494, 7.152, -6.866], [-4.531, 7.14, -6.855], [-3.034, 5.969, -5.036], [0.003, 0.165, -5.039], [-0.004, 5.966, -5.038], [-3.038, 8.578, -4.931], [0.0, 2.77, -4.931], [0.0, 8.578, -4.931], [-1.519, 7.369, -4.864], [-4.557, 7.369, -4.864], [-1.519, 1.561, -4.864], [-3.038, 4.38, -4.054], [-3.038, 10.188, -4.054], [0.0, 4.38, -4.054], [-1.519, 4.423, -3.02], [-4.557, 4.423, -3.02], [1.519, 4.423, -3.02], [-1.519, 7.234, -2.931], [-4.557, 7.234, -2.931], [1.519, 7.234, -2.931], [0.0, 7.276, -1.897], [-3.038, 7.276, -1.897], [0.0, 1.469, -1.897], [-1.519, 4.288, -1.087], [-1.519, 10.096, -1.087], [1.519, 4.288, -1.087], [0.0, 3.079, -1.02], [-3.038, 3.079, -1.02], [-3.038, 8.886, -1.02], [0.0, 5.69, -0.913], [-3.038, 5.69, -0.913], [-3.038, 11.498, -0.913], [-1.519, 4.504, 0.913], [-4.557, 4.504, 0.913], [1.519, 4.504, 0.913], [-1.519, 7.116, 1.02], [-4.557, 7.116, 1.02], [1.519, 7.116, 1.02], [0.0, 5.907, 1.087], [-3.038, 5.907, 1.087], [0.0, 0.099, 1.087], [-1.519, 2.918, 1.897], [-1.519, 8.726, 1.897], [1.519, 2.918, 1.897], [0.0, 2.961, 2.931], [-3.038, 2.961, 2.931], [-3.038, 8.769, 2.931], [0.0, 5.772, 3.02], [-3.038, 5.772, 3.02], [-3.038, 11.58, 3.02], [1.519, 5.814, 4.054], [-1.519, 5.814, 4.054], [-4.557, 5.814, 4.054], [0.0, 2.826, 4.864], [0.0, 8.634, 4.864], [-3.038, 8.634, 4.864], [-4.557, 7.424, 4.931], [-1.519, 1.616, 4.931], [-1.519, 7.424, 4.931], [1.524, 4.229, 5.038], [-1.522, 4.221, 5.038], [-1.524, 10.034, 5.036], [-3.064, 3.054, 6.855], [0.026, 3.042, 6.865], [-3.036, 8.843, 6.872], [-0.02, 5.628, 6.945], [-3.01, 11.447, 6.972], [-3.046, 5.651, 6.97], [1.531, 4.448, 7.036], [-1.532, 4.43, 7.042], [-4.553, 4.433, 7.067], [-0.057, 7.247, 7.776], [0.06, 1.45, 7.834], [-3.058, 7.256, 7.855], [-1.538, 1.491, 8.706], [-1.539, 7.356, 8.876], [-4.532, 7.22, 8.943], [1.553, 4.274, 8.962], [-1.547, 4.36, 8.973], [-1.499, 10.135, 9.065], [0.016, 4.334, 9.979], [-3.053, 10.108, 10.068], [-3.006, 4.378, 10.089], [1.505, 7.25, 10.567], [-0.005, 6.045, 10.677], [-0.073, 2.66, 10.73], [2.917, 5.947, 10.892], [-1.477, 7.27, 10.802], [-4.646, 7.215, 10.932], [-2.905, 2.78, 11.065], [-3.003, 8.534, 11.112], [-2.959, 5.952, 11.117], [1.203, 4.25, 12.297], [0.133, 3.841, 13.156], [-5.046, 6.82, 13.222], [-0.518, 6.733, 13.256], [-1.249, 9.692, 13.313], [-2.896, 5.989, 13.548], [-2.2, 3.008, 13.523], [-3.566, 8.92, 13.485], [1.686, 5.935, 13.585], [-5.224, 5.174, 13.717], [-1.466, 8.039, 13.706], [0.007, 2.212, 13.779], [-0.751, 5.124, 13.795], [-1.798, 4.758, 15.221], [-3.272, 10.593, 15.237], [-1.013, 1.888, 15.246], [-2.521, 7.667, 15.25], [-4.876, 6.869, 15.591], [0.414, 3.943, 15.601], [-0.34, 6.834, 15.605], [-1.102, 9.757, 15.628], [-3.458, 8.95, 15.916], [1.865, 6.05, 15.934], [-2.692, 6.046, 15.946], [-1.952, 3.135, 15.942], [-3.78, 5.684, 17.349], [1.538, 2.78, 17.341], [0.775, 5.677, 17.339], [0.021, 8.579, 17.345], [-0.832, 1.956, 17.709], [-1.592, 4.846, 17.696], [-2.358, 7.758, 17.684], [-3.086, 10.692, 17.714], [-4.681, 6.963, 18.057], [0.624, 4.049, 18.045], [-0.141, 6.946, 18.05], [-3.937, 4.045, 18.053], [0.32, 0.788, 19.446], [-0.445, 3.685, 19.451], [-1.216, 6.578, 19.439], [-1.961, 9.497, 19.443], [0.228, 8.658, 19.782], [-3.539, 5.784, 19.811], [-4.305, 8.696, 19.8], [1.011, 5.778, 19.787], [-0.596, 2.057, 20.157], [-1.359, 4.954, 20.155], [-2.118, 7.858, 20.147], [-2.88, 10.771, 20.151]]}}, {"contact_face": "(11-20)", "contact_strains_percent": [3.9, -4.9], "area_angstrom2": 35.3, "formula": "B32Ga34Nb18O51", "electron_barrier_eV": 0.17, "hole_barrier_eV": 4.01, "interface_energy_J_per_m2": 2.28, "rough_electron_barriers_at_the_semiconductors_upper_and_lower_faces_from_the_field_in_its_middle_eV": [0.07, 0.27], "k_mesh": [6, 6, 1], "largest_force_eV_per_angstrom": 0.103, "relaxation_settled": true, "thickest_mixed_layer_angstrom": 0.0, "contact_atoms": 50, "contact_atoms_over_3.6_angstrom_from_the_semiconductors": 37, "structure_from_the_learned_potential": {"lattice_angstrom": [[-6.077, 0.0, 0.0], [-3.038, -5.808, 0.0], [-1.008, 2.353, 40.406]], "species": ["Nb", "Nb", "B", "B", "B", "B", "B", "Nb", "Nb", "B", "B", "B", "Nb", "B", "B", "Nb", "O", "O", "Ga", "O", "Ga", "O", "Ga", "Ga", "O", "O", "O", "O", "Ga", "Ga", "Ga", "Ga", "O", "O", "O", "O", "O", "O", "O", "O", "Ga", "Ga", "Ga", "Ga", "O", "O", "O", "O", "Ga", "Ga", "Ga", "Ga", "O", "O", "O", "O", "O", "O", "O", "O", "Ga", "Ga", "Ga", "Ga", "O", "O", "O", "O", "Ga", "Ga", "Ga", "Ga", "O", "O", "O", "O", "O", "O", "O", "O", "Ga", "Ga", "Ga", "Ga", "O", "O", "O", "O", "Ga", "Ga", "O", "Ga", "Ga", "O", "O", "O", "O", "O", "Ga", "Ga", "O", "B", "Nb", "B", "Nb", "B", "B", "B", "Nb", "Nb", "B", "B", "B", "B", "B", "Nb", "Nb", "Nb", "Nb", "B", "B", "B", "B", "Nb", "Nb", "B", "B", "B", "B", "Nb", "Nb", "B", "B", "B", "B"], "cartesian_positions_angstrom": [[-4.396, -4.089, -16.174], [-5.917, -1.177, -16.136], [-6.683, -3.596, -16.157], [-8.191, -4.57, -16.157], [-3.638, -1.662, -16.132], [-2.123, -0.699, -16.13], [-5.891, -3.099, -14.612], [-2.115, -2.664, -14.614], [-6.681, -5.496, -14.611], [-2.896, -5.082, -14.608], [-4.381, -2.134, -14.541], [-1.376, -0.238, -14.533], [-4.394, -4.132, -13.151], [-6.676, -3.602, -13.135], [-8.191, -4.521, -13.115], [-5.905, -1.203, -13.09], [-4.622, -1.541, -11.131], [-1.478, -1.529, -11.114], [-2.972, -2.903, -10.85], [-4.52, -4.248, -10.984], [-6.114, -3.013, -10.866], [-7.612, -4.164, -10.66], [-1.511, -0.05, -9.995], [-4.571, -0.057, -9.985], [-6.068, -5.814, -9.002], [-3.065, -2.822, -8.938], [-3.052, -5.809, -8.968], [-6.043, -2.863, -8.938], [-1.513, -2.897, -7.897], [-4.557, -2.879, -7.838], [-3.034, -0.078, -7.026], [-6.082, -0.082, -7.016], [-1.521, -1.297, -6.994], [-4.555, -1.275, -6.968], [-7.595, -4.473, -6.922], [-4.556, -4.476, -6.906], [-3.038, -5.653, -5.063], [-6.075, -5.652, -5.066], [-3.038, -3.038, -4.931], [-6.076, -3.038, -4.931], [-7.596, -4.247, -4.864], [-4.557, -4.247, -4.864], [-6.076, -1.428, -4.054], [-3.038, -1.428, -4.054], [-4.557, -1.385, -3.02], [-1.519, -1.385, -3.02], [-7.596, -4.382, -2.931], [-4.557, -4.382, -2.931], [-6.076, -4.339, -1.897], [-3.038, -4.339, -1.897], [-4.557, -1.52, -1.087], [-1.519, -1.52, -1.087], [-3.038, -2.729, -1.02], [-6.076, -2.729, -1.02], [-3.038, -0.118, -0.913], [-6.076, -0.118, -0.913], [-4.557, -1.303, 0.913], [-1.519, -1.303, 0.913], [-7.596, -4.5, 1.02], [-4.557, -4.5, 1.02], [-6.076, -5.709, 1.087], [-3.038, -5.709, 1.087], [-4.557, -2.89, 1.897], [-1.519, -2.89, 1.897], [-3.038, -2.847, 2.931], [-6.076, -2.847, 2.931], [-3.038, -0.036, 3.02], [-6.076, -0.036, 3.02], [-4.557, -5.802, 4.054], [-7.596, -5.802, 4.054], [-3.038, -2.982, 4.864], [-6.076, -2.982, 4.864], [-7.596, -4.192, 4.931], [-4.557, -4.192, 4.931], [-1.52, -1.569, 5.066], [-4.556, -1.57, 5.066], [-6.078, -2.765, 6.889], [-3.034, -2.767, 6.895], [-6.077, -0.143, 7.012], [-3.038, -0.149, 7.04], [-4.561, -1.355, 7.028], [-1.517, -1.356, 7.034], [-6.077, -4.332, 7.881], [-3.03, -4.342, 7.88], [-4.554, -4.299, 8.936], [-7.593, -4.287, 8.96], [-4.572, -1.504, 8.969], [-1.508, -1.518, 8.99], [-3.047, -1.425, 9.95], [-6.07, -1.496, 10.014], [-3.03, -5.686, 10.896], [-4.546, -4.516, 10.846], [-7.591, -4.516, 10.878], [-6.069, -5.69, 10.948], [-6.028, -3.044, 11.067], [-3.119, -2.915, 11.067], [-7.685, -4.118, 12.789], [-4.462, -4.293, 12.871], [-3.08, -2.92, 12.946], [-6.081, -3.204, 13.041], [-0.917, -0.768, 13.885], [-3.133, -2.198, 14.921], [-3.959, -4.763, 14.96], [-1.67, -1.269, 14.982], [-5.433, -1.688, 15.036], [-5.405, -3.691, 16.4], [-8.457, -5.556, 16.43], [-3.883, -2.728, 16.441], [-7.686, -3.177, 16.498], [-3.145, -0.295, 16.51], [-0.852, -0.758, 16.529], [-6.166, -4.15, 18.005], [-3.122, -2.226, 18.012], [-7.691, -5.108, 18.01], [-1.62, -1.256, 18.031], [-5.398, -1.736, 18.023], [-3.895, -4.627, 18.025], [-7.682, -3.194, 19.568], [-3.132, -0.264, 19.57], [-3.888, -2.704, 19.584], [-8.45, -5.602, 19.58], [-5.406, -3.664, 19.58], [-0.848, -0.764, 19.586], [-5.405, -1.729, 21.142], [-3.887, -4.632, 21.138], [-1.613, -1.247, 21.138], [-6.17, -4.151, 21.141], [-3.123, -2.216, 21.136], [-7.685, -5.118, 21.142], [-3.13, -0.265, 22.706], [-7.682, -3.191, 22.707], [-8.449, -5.601, 22.705], [-3.886, -2.706, 22.69], [-0.85, -0.759, 22.692], [-5.403, -3.671, 22.705]]}, "structure_relaxed_in_r2scan": {"lattice_angstrom": [[-6.077, 0.0, 0.0], [-3.038, -5.808, 0.0], [-1.029, 2.369, 40.412]], "species": ["Nb", "Nb", "B", "B", "B", "B", "B", "Nb", "Nb", "B", "B", "B", "Nb", "B", "B", "Nb", "O", "O", "Ga", "O", "Ga", "O", "Ga", "Ga", "O", "O", "O", "O", "Ga", "Ga", "Ga", "Ga", "O", "O", "O", "O", "O", "O", "O", "O", "Ga", "Ga", "Ga", "Ga", "O", "O", "O", "O", "Ga", "Ga", "Ga", "Ga", "O", "O", "O", "O", "O", "O", "O", "O", "Ga", "Ga", "Ga", "Ga", "O", "O", "O", "O", "Ga", "Ga", "Ga", "Ga", "O", "O", "O", "O", "O", "O", "O", "O", "Ga", "Ga", "Ga", "Ga", "O", "O", "O", "O", "Ga", "Ga", "O", "Ga", "Ga", "O", "O", "O", "O", "O", "Ga", "Ga", "O", "B", "Nb", "B", "Nb", "B", "B", "B", "Nb", "Nb", "B", "B", "B", "B", "B", "Nb", "Nb", "Nb", "Nb", "B", "B", "B", "B", "Nb", "Nb", "B", "B", "B", "B", "Nb", "Nb", "B", "B", "B", "B"], "cartesian_positions_angstrom": [[-4.393, -4.087, -16.17], [-5.916, -1.181, -16.15], [-6.684, -3.587, -16.138], [-8.18, -4.574, -16.135], [-3.631, -1.663, -16.112], [-2.124, -0.693, -16.118], [-5.883, -3.099, -14.595], [-2.111, -2.657, -14.588], [-6.685, -5.518, -14.617], [-2.892, -5.073, -14.604], [-4.381, -2.147, -14.505], [-1.373, -0.216, -14.511], [-4.392, -4.16, -13.125], [-6.665, -3.615, -13.129], [-8.166, -4.54, -13.106], [-5.893, -1.168, -13.077], [-4.64, -1.535, -11.102], [-1.451, -1.525, -11.085], [-2.964, -2.877, -10.89], [-4.554, -4.261, -10.949], [-6.111, -3.016, -10.843], [-7.616, -4.142, -10.599], [-1.511, -0.051, -9.969], [-4.574, -0.042, -9.969], [-6.072, -5.819, -8.965], [-3.072, -2.813, -8.931], [-3.052, -5.808, -8.934], [-6.042, -2.859, -8.898], [-1.524, -2.896, -7.907], [-4.55, -2.872, -7.834], [-3.035, -0.082, -7.022], [-6.083, -0.089, -7.011], [-1.525, -1.303, -6.961], [-4.555, -1.28, -6.923], [-7.598, -4.468, -6.891], [-4.555, -4.474, -6.875], [-3.04, -5.647, -5.035], [-6.076, -5.646, -5.037], [-3.038, -3.038, -4.931], [-6.076, -3.038, -4.931], [-7.596, -4.247, -4.864], [-4.557, -4.247, -4.864], [-6.076, -1.428, -4.054], [-3.038, -1.428, -4.054], [-4.557, -1.385, -3.02], [-1.519, -1.385, -3.02], [-7.596, -4.382, -2.931], [-4.557, -4.382, -2.931], [-6.076, -4.339, -1.897], [-3.038, -4.339, -1.897], [-4.557, -1.52, -1.087], [-1.519, -1.52, -1.087], [-3.038, -2.729, -1.02], [-6.076, -2.729, -1.02], [-3.038, -0.118, -0.913], [-6.076, -0.118, -0.913], [-4.557, -1.303, 0.913], [-1.519, -1.303, 0.913], [-7.596, -4.5, 1.02], [-4.557, -4.5, 1.02], [-6.076, -5.709, 1.087], [-3.038, -5.709, 1.087], [-4.557, -2.89, 1.897], [-1.519, -2.89, 1.897], [-3.038, -2.847, 2.931], [-6.076, -2.847, 2.931], [-3.038, -0.036, 3.02], [-6.076, -0.036, 3.02], [-4.557, -5.802, 4.054], [-7.596, -5.802, 4.054], [-3.038, -2.982, 4.864], [-6.076, -2.982, 4.864], [-7.596, -4.192, 4.931], [-4.557, -4.192, 4.931], [-1.516, -1.578, 5.042], [-4.551, -1.578, 5.04], [-6.071, -2.77, 6.866], [-3.029, -2.771, 6.871], [-6.067, -0.144, 6.975], [-3.028, -0.148, 6.998], [-4.551, -1.358, 7.024], [-1.507, -1.36, 7.031], [-6.065, -4.342, 7.876], [-3.022, -4.352, 7.876], [-4.543, -4.314, 8.915], [-7.582, -4.303, 8.929], [-4.555, -1.51, 8.944], [-1.493, -1.52, 8.961], [-3.03, -1.447, 9.943], [-6.055, -1.513, 10.002], [-3.012, -5.691, 10.844], [-4.53, -4.522, 10.855], [-7.572, -4.515, 10.871], [-6.054, -5.697, 10.902], [-6.022, -3.058, 11.037], [-3.077, -2.944, 11.032], [-7.652, -4.165, 12.773], [-4.446, -4.293, 12.836], [-3.035, -2.947, 12.951], [-6.059, -3.227, 13.072], [-0.959, -0.753, 13.888], [-3.169, -2.186, 14.924], [-3.976, -4.754, 14.961], [-1.724, -1.246, 14.966], [-5.455, -1.641, 15.034], [-5.441, -3.669, 16.388], [-8.459, -5.537, 16.436], [-3.922, -2.709, 16.441], [-7.717, -3.146, 16.505], [-3.161, -0.284, 16.524], [-0.856, -0.736, 16.53], [-6.186, -4.132, 18.009], [-3.146, -2.222, 18.011], [-7.704, -5.077, 18.011], [-1.645, -1.245, 18.027], [-5.429, -1.733, 18.039], [-3.904, -4.6, 18.04], [-7.708, -3.166, 19.581], [-3.143, -0.272, 19.575], [-3.906, -2.68, 19.591], [-8.466, -5.58, 19.58], [-5.428, -3.646, 19.592], [-0.87, -0.755, 19.586], [-5.422, -1.699, 21.154], [-3.904, -4.624, 21.157], [-1.632, -1.232, 21.148], [-6.19, -4.133, 21.148], [-3.142, -2.198, 21.149], [-7.698, -5.102, 21.145], [-3.149, -0.259, 22.724], [-7.696, -3.16, 22.715], [-8.461, -5.585, 22.719], [-3.903, -2.696, 22.7], [-0.868, -0.743, 22.708], [-5.422, -3.654, 22.712]]}}], "notes_on_the_results": {"notes": ["in cell 1 one or more of the contact's atoms have at least four O neighbours, as in their oxide, which the mixed layer's thickness can miss; the barrier is that of this reacted interface", "at electron barriers under 0.31 eV the Fermi level is inside r²SCAN's own conduction band, whose electrons may hold the barrier up", "the search could add or remove atoms at the chemical potentials given, as if from a reservoir, and the interface energy includes what that gained; had the two crystals been their only source, with pure elements left over, the same cells would give 2.44 J/m², or less if those elements reacted in turn", "the valence edge is the highest level on the k-mesh, without spin–orbit coupling, so the gap and the hole barrier may be a little over this method's converged values"]}, "run_times": ["structure search with the learned potential PET-MAD, 4 runs (135 to 202 atoms): 611 to 1,254 s each on 16 vCPUs (AMD EPYC).", "r²SCAN relaxation, 3 runs (135 to 202 atoms): 393 to 463 s each on 16 vCPUs (AMD EPYC, Intel Xeon).", "r²SCAN single point (202 atoms): 852 s on 16 vCPUs (AMD EPYC).", "r²SCAN single point, 2 runs (135 to 194 atoms): 180 to 286 s each on 16 vCPUs (AMD EPYC, Intel Xeon)."]}